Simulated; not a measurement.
{"formula": "Ba2ZnWO6", "space_group": "Fm-3m", "property": "the gap and the moments in a hybrid functional", "method": {"name": "a hybrid functional, starting from the crystal as relaxed in r²SCAN", "program": "dft", "settings": {"hybrid": "PBE0"}, "run_in": "PBE0", "as_run": ["The DFT code calculated the crystal as relaxed in r²SCAN, with no atom moved, in PBE0, which has 25% exact exchange at every range, with the rest of exchange and correlation from PBE."], "in_general": "Bands and any moments are made self-consistent in the hybrid from the ground state's magnetic order, with atoms held and without spin–orbit coupling. The less a crystal screens, the more exact exchange it needs. In our tests against 125 nonmagnetic solids' measured gaps, HSE06 was mostly nearer where PBE0 gave under 5 eV, which averaged 0.5 too wide. PBE0 was nearer above. Beyond 6.5 eV both fell short. The DFT code gives the levels and the moments, and our own scripts find the band edges among them."}, "notes": ["The DFT code calculated the crystal as relaxed in r²SCAN, with no atom moved, in PBE0, which has 25% exact exchange at every range, with the rest of exchange and correlation from PBE."], "values": {"band_gap_by_PBE0_in_eV": 5.27}, "structure": {"cell": {"a": 8.126}, "sites": [["Ba", "8c", 0.25, 0.25, 0.25], ["Zn", "4a", 0, 0, 0], ["W", "4b", 0.5, 0.5, 0.5], ["O", "24e", 0.2627, 0, 0]], "relaxed_in": "r²SCAN", "starting_structure": "a calculated one from the Materials Project"}, "notes_on_the_results": {"notes": ["Band gap (PBE0): 5.27 eV, indirect, from Γ to X. The least direct gap is 5.33 eV, at X. r²SCAN's own gap is 3.43 eV, from a point near k = (0.44, 0.44, 0.05) to X, and its least direct gap is 3.54 eV. Here k is in the reciprocal axes of the conventional cell."]}, "run_times": {"this_calculation": ["PBE0 single point with band energies (10 atoms, 4×4×4 k-mesh, bands at 1 k-point): 13 s on 16 vCPUs (AMD EPYC)."]}}